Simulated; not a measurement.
{"reaction": "BCl(NH2)2 → B(NH2)2 + Cl", "what": "Loss of Cl from diaminochloroborane as a radical, in the gas", "ligands": {"NH2": "amido"}, "about": "Each species is calculated as one uncharged molecule in vacuum, in its lowest form found, whatever its form in a real solid, liquid or vapour. Molecules are chosen to fill series, and some have never been made.", "series": ["Loss of Cl from MCl(NH2)2 as a radical, in the gas", "Loss of X from B(NH2)2X as a radical, in the gas", "Loss of Cl from BClZ2 as a radical, in the gas", "Loss of Cl from BClₙ(NH2)₃₋ₙ as a radical, in the gas"], "method": {"program": "The DFT code, in Gaussian basis sets, with all electrons and scalar relativity (X2C).", "structures": "Shapes, conformers and spins were searched with the learned potential OrbMol-v2. The lowest few of each spin were then relaxed in PBE0-D3(BJ), which also gave the harmonic vibrations. That used x2c-TZVPPall on C and H, and the energies' basis on other atoms.", "energies": "Single points on those structures, each with a search for lower electronic states, in x2c-TZVPPall (quadruple zeta from K on) with added diffuse functions, and with no counterpoise correction. Open shells are unrestricted, and so is a singlet where that lowers it. Each species has the spin that is lowest in ωB97M-V, which is the main method. ωB97M(2) is a double hybrid.", "CCSD(T)": "On restricted Hartree–Fock orbitals, in x2c-TZVPPall, plus MP2's change on going to x2c-QZVPPall with added diffuse functions. Hf to Hg instead have cc-pwCVTZ-PP and cc-pwCVQZ-PP, with core potentials. The valence is correlated, with any shells just under it, and the rest is frozen. It isn't extrapolated to a complete basis.", "thermal_terms": "An ideal gas at 1 bar, of rigid rotors with PBE0-D3(BJ)'s unscaled harmonic vibrations. The entropy of modes under about 100 cm⁻¹ is damped by Grimme's formula. Only one conformer counts, so entropies and free energies of floppy molecules are rough. All the methods share these terms, and the spin–orbit shift.", "charges_and_bond_orders": "Intrinsic charges and spin populations come from the DFT code's own form of intrinsic atomic orbitals, and bond orders are Wiberg–Mayer indices in similar orbitals.", "spin_orbit_coupling": "Only degenerate radicals' first-order lowering is counted, from their PBE0 orbitals, or for a free atom from the DFT code's built-in PBE atom."}, "check_against_measurements": "This reaction counts as unchecked, as the check had too few cases like it. On 36 measured main-group bond enthalpies (nearly all to H, halogens or alkyls, and none of them to Ga or In), ωB97M-V is off by a mean of 10 kJ/mol (3.1%), and passes the marks that were set beforehand.", "check_of_the_search": "Of 139 random reactions that were searched again, with 2.5 times the effort and other random starts, 0 of 263 species and 2 of 32 saddles came out over 4 kJ/mol lower. The largest fall in a barrier was 41 kJ/mol (13%). The reaction enthalpies moved by a mean of 0.1 kJ/mol (0.04%). That leaves out 1 whose repeat hadn't ended.", "products_less_reactants": {"enthalpy_at_298_K_kJ_per_mol": {"ωB97M-V": 526.2, "PBE0-D3(BJ)": 509.2, "r²SCAN-D4": 503.4, "ωB97M(2)": 519.5, "CCSD(T)": 512.4}, "agreement": "The 5 values agree on its sign. They span 23 kJ/mol, or 4% of ωB97M-V's.", "its_parts_kJ_per_mol": {"ωB97M-V electronic energy": 536.5, "spin–orbit shift": -3.7, "PBE0-D3(BJ) zero-point energy": -11.0, "heating to 298 K": 4.4}, "PBE0-D3(BJ)_entropy_at_298_K_J_per_mol_K": 138, "ωB97M-V_Gibbs_energy_at_1_bar_kJ_per_mol": {"298 K": 485, "500 K": 457, "700 K": 429}, "D3(BJ)_dispersion's_part_of_PBE0's_value_kJ_per_mol": 4.7}, "the_broken_bond_in_PBE0-D3(BJ)": {"ligand": "Cl", "distances_Å": {"B–Cl": 1.789}, "bond_order": 1.05, "relaxed_force_constant_N_per_m": 306, "ligand's_intrinsic_charge_e": -0.18, "ligand's_Bader_charge_e": -0.74, "electronic_energy_to_part_the_unrelaxed_fragments_kJ_per_mol": 520, "their_relaxation_afterwards_kJ_per_mol": {"the rest": -1, "the ligand": 0}}, "ceilings_on_the_rate": {"method": "A rough ceiling, as no path was searched: the equilibrium constant, times the rate at which the two products would rejoin if every collision of hard spheres 5 Å across did so, and at most kT/h. A barrier to rejoining, a change of spin or the need to line up makes the real rate lower, perhaps by powers of ten. It's the forward rate alone, in the high-pressure limit, so a small molecule at a reactor's pressure can be far slower, and a surface far faster. The rates aren't checked against measurements, and an error of 10 kJ/mol changes one 8-fold at 300 °C. The methods share their entropies, whose error can be tenfold too, and isn't in the spread.", "200 °C": {"log10_of_the_rate_per_s": {"ωB97M-V": -40.9, "PBE0-D3(BJ)": -39.0, "r²SCAN-D4": -38.4, "ωB97M(2)": -40.2, "CCSD(T)": -39.4}, "spread_across_methods_in_powers_of_ten": 2.5, "in_ωB97M-V": {"set_by": "the products' parting", "ΔH_kJ_per_mol": 527, "log10_of_the_prefactor_of_exp(−ΔH/RT)_per_s": 17.3}}, "300 °C": {"log10_of_the_rate_per_s": {"ωB97M-V": -30.8, "PBE0-D3(BJ)": -29.3, "r²SCAN-D4": -28.7, "ωB97M(2)": -30.2, "CCSD(T)": -29.6}, "spread_across_methods_in_powers_of_ten": 2.1, "in_ωB97M-V": {"set_by": "the products' parting", "ΔH_kJ_per_mol": 527, "log10_of_the_prefactor_of_exp(−ΔH/RT)_per_s": 17.2}}, "400 °C": {"log10_of_the_rate_per_s": {"ωB97M-V": -23.7, "PBE0-D3(BJ)": -22.4, "r²SCAN-D4": -21.9, "ωB97M(2)": -23.2, "CCSD(T)": -22.6}, "spread_across_methods_in_powers_of_ten": 1.8, "in_ωB97M-V": {"set_by": "the products' parting", "ΔH_kJ_per_mol": 527, "log10_of_the_prefactor_of_exp(−ΔH/RT)_per_s": 17.2}}}, "species": [{"species": "BCl(NH2)2", "name": "diaminochloroborane", "formula": "H4BClN2", "spin": "singlet", "starts_relaxed": {"by the learned potential": 32, "by DFT, until clearly higher": 3}, "in_PBE0-D3(BJ)": {"bonds_to_the_centre": [{"ligand": "Cl", "count": 1, "distances_Å": {"B–Cl": 1.789}, "bond_order": 1.05, "relaxed_force_constant_N_per_m": 306, "ligand's_intrinsic_charge_e": -0.18}, {"ligand": "NH2", "count": 2, "distances_Å": {"B–N": 1.404}, "bond_order": 1.23, "relaxed_force_constant_N_per_m": 628, "ligand's_intrinsic_charge_e": -0.1}], "angles_degrees": {"Cl–B–N": [118], "N–B–N": [125]}, "centre's_charge_e": {"intrinsic": 0.37, "Bader": 2.22}, "dipole_moment_D": 2.8, "highest_filled_level_eV": -7.41, "orbital_gap_eV": 7.02, "zero_point_energy_kJ_per_mol": 155.7, "entropy_at_298_K_J_per_mol_K": 296, "strongest_harmonic_infrared_bands_[cm⁻¹,km/mol]": [[362, 354], [1246, 283], [1435, 155], [1629, 380], [3654, 81]], "atoms_Å": "B 0.000 0.000 0.000; Cl 0.477 -1.071 -1.352; N 0.341 -0.401 1.302; H 0.118 0.130 2.123; H 0.834 -1.254 1.480; N -0.688 1.182 -0.316; H -0.911 1.427 -1.262; H -0.998 1.845 0.369"}}, {"species": "B(NH2)2", "name": "diamidoboron", "formula": "H4BN2", "spin": "doublet", "⟨S²⟩_in_ωB97M-V": 0.752, "starts_relaxed": {"by the learned potential": 32, "by DFT, until clearly higher": 3}, "in_PBE0-D3(BJ)": {"bonds_to_the_centre": [{"ligand": "NH2", "count": 2, "distances_Å": {"B–N": 1.398}, "bond_order": 1.3, "relaxed_force_constant_N_per_m": 626, "ligand's_intrinsic_charge_e": -0.12}], "angles_degrees": {"N–B–N": [127]}, "centre's_charge_e": {"intrinsic": 0.23, "Bader": 1.58}, "centre's_intrinsic_spin_population": 0.93, "dipole_moment_D": 1.66, "highest_filled_level_eV": -5.25, "orbital_gap_eV": 4.39, "zero_point_energy_kJ_per_mol": 144.7, "entropy_at_298_K_J_per_mol_K": 269, "strongest_harmonic_infrared_bands_[cm⁻¹,km/mol]": [[381, 346], [1156, 25], [1444, 167], [1618, 254], [3730, 114]], "atoms_Å": "B 0.000 0.000 0.000; N -0.219 -0.041 -1.380; H 0.529 0.024 -2.044; H -1.128 -0.137 -1.806; N -0.957 -0.080 1.015; H -1.948 -0.181 0.853; H -0.714 -0.043 1.987"}}, {"species": "Cl", "name": "chlorine atom", "formula": "Cl", "smiles": "[Cl]", "spin": "doublet", "⟨S²⟩_in_ωB97M-V": 0.752}], "run_times": ["search over shapes, conformers and spins, with the learned potential OrbMol-v2, 2 runs (7 to 8 atoms): 20 to 33 s each on 4 vCPUs (AMD EPYC).", "PBE0-D3(BJ) relaxations and vibrations, in the DFT code, 3 runs (1 to 8 atoms): 5 to 167 s each on 4 vCPUs (AMD EPYC, Intel Xeon).", "single points in four functionals, with PBE0's charges and bond orders, in the DFT code, 3 runs (1 to 8 atoms): 7 to 56 s each on 4 vCPUs (AMD EPYC, Intel Xeon).", "CCSD(T) in a triple-zeta basis, and MP2 in a quadruple-zeta one, in the DFT code (8 atoms): 22 s on 8 vCPUs (AMD EPYC).", "CCSD(T) in a triple-zeta basis, and MP2 in a quadruple-zeta one, in the DFT code, 2 runs (1 to 7 atoms): 4 to 14 s each on 4 vCPUs (AMD EPYC).", "PBE0-D3(BJ) single points of the two unrelaxed fragments, in the DFT code (7 atoms): 5 s on 4 vCPUs (AMD EPYC)."]}